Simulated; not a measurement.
{"material": "amorphous SiO₂/largely crystalline HfO₂ with an oxide layer of 50% W and 50% Yb, at 10.9×10¹⁴ cations/cm²", "family": "thinner and thicker dipole layers between amorphous silica and largely crystalline hafnia", "design": {"dopant": "Yb", "codopant": "W", "share": 50, "cations": 12}, "added_cations_1e14_per_cm2": {"W": 5.44, "Yb": 5.44}, "method": "Learned potentials made this structure. NEP89 quenched the two films, and PET-MAD relaxed them, and then, with every mass set to 25 u, melted the middle of the stack at 5000 K, held it at 3200 K for 4.5 ps, cooled it to 1400 K in 9 ps and then to 100 K, and relaxed it. r²SCAN in VASP at 420 eV (PAW, Γ point, dipole correction) then relaxed it for up to 12 steps, towards 0.12 eV/Å. Atoms tagged 0 stayed where the potentials put them, and those tagged 2 moved as one body. A threshold shift is the vacuum step of a blank, which is the same stack with a layer of HfO₂, less this stack's. The learned potential is poor for open 4f shells, so it melted Lu in place of Yb, and only the DFT relaxation tells the two apart. There Yb is trivalent, with its 4f electrons held in the core, so their levels are left out of the gap. Our DFT code has no PAW file of Eu, Gd or Yb with 4f in the core, so VASP calculated these cells. The undoped ones are our DFT code's. The blank's layer has as many cations as this one. What HSE06 adds to the blank is taken from a blank with eight. No cell was tested for whether bonds still join the silica to the hafnia.", "check_against_measurements": "At this dose the method failed its check. With La, Al and Y, mean shifts from the blank were 0.37 V off, where predicting no shift gives 0.29, though the three came out in the measured order. From the stack with no layer, which wasn't the check's zero, they were 0.20 V off. The measured values were interpolated or scaled from other doses, and the other elements and quantities are unchecked at this one. No measured shift was compared for W. No measured shift was compared for Yb.", "limits": "There is no silicon channel, gate metal or fixed charge, and the layer was put at the interface by hand. The potentials have no explicit long-range electrostatics. PET-MAD's energies favour large dipoles more than r²SCAN's do, so it probably exaggerates differences between layers. The slab's free faces can set its gap. The melt's height is fixed by an assumed volume for each oxide, which the added thickness mostly repeats.", "note": "This is one small glass. Its step scatters from glass to glass by 0.6 to 1.2 V, depending on the layer, so only the mean of many is a prediction. A state's shares are of its weight inside VASP's PAW spheres, and another division would give other shares.", "zero_of_the_shifts": "The blank only adds HfO₂ to HfO₂, which should shift nothing, yet its vacuum step lies 0.41 ± 0.05 V from that of the stack with no layer, for an unknown cause. So the zero of these shifts is unsure by about that much, and those from the blank were mostly more negative than the measured ones. This layer's mean shift is negative from the blank and positive from the stack with no layer, so the calculation doesn't show which way it moves a threshold.", "threshold_shift_of_all_cells_V": {"mean": -0.281, "standard_error": 0.092, "cells": 128, "mean_from_the_stack_with_no_layer": 0.129}, "r2SCAN": {"vacuum_step_hafnia_less_silica_eV": -1.116, "slab_gap_eV": 2.831, "highest_filled_state_shares": {"O": 0.95, "Si": 0.0, "Hf": 0.05, "W": 0.0, "Yb": 0.0}, "lowest_empty_state_shares": {"O": 0.24, "Si": 0.01, "Hf": 0.02, "W": 0.72, "Yb": 0.02}, "threshold_shift_V": 0.047, "largest_force_left_eV_per_angstrom": 0.142, "dopants": {"W": {"effective_coordination_number": 4.11, "oxygen_bond_angstrom": 1.813, "share_of_its_oxygens_on_Si": 0.08, "share_of_its_oxygens_on_Hf": 0.29}, "Yb": {"effective_coordination_number": 5.73, "oxygen_bond_angstrom": 2.206, "share_of_its_oxygens_on_Si": 0.24, "share_of_its_oxygens_on_Hf": 0.38}}, "Si_O_Si_bridges": 43, "oxygens_on_one_Si": 10, "O_O_bonds": 0}, "HSE06_on_that_structure": {"slab_gap_eV": 3.855}, "structure_from_the_learned_potentials": {"cell_angstrom": [10.5, 10.5, 32.0], "elements": "O O Si O Si O Si O O O O Si O Si O O Si O O O O O O Si O O O O Si O O O Si Si Si O O Si O O Si O Si O O Si Si O O Si O Si Si O Si Si O O O O O O O O O O O Si O O Si Si O O Hf Hf O O O Hf Hf O O O O Hf Hf O Hf O Hf Hf O O O O O O O Hf Hf O O O O O O O O O Hf Hf O O O Hf Hf O O Hf O Hf O O O O Hf O Hf Hf O Hf Hf O O O O O Hf O Hf O O O O W W O O O O Yb O W W O O O O O O O O O W O O O O Yb O W O O O O Yb O Yb Yb O O Yb", "tags": "000011001110110101010000001100001000010110110011101011110100011001001010111221221112122122212111212211112111122112121222212221112221122212121221111111111111111111111111111111111111111", "positions_angstrom": [[2.664, 7.051, 7.679], [5.564, 3.476, 8.15], [6.219, 0.589, 7.18], [2.446, 10.055, 9.09], [5.883, 5.011, 12.975], [4.368, 0.798, 12.707], [6.163, 3.412, 6.65], [1.375, 8.033, 5.646], [5.781, 0.548, 10.538], [6.624, 6.886, 10.242], [9.759, 8.971, 11.915], [8.824, 4.387, 7.468], [5.053, 6.151, 12.195], [8.05, 3.275, 12.147], [7.292, 1.156, 8.292], [10.321, 6.518, 12.444], [5.41, 6.345, 6.156], [4.034, 7.181, 10.001], [6.736, 7.254, 5.847], [0.226, 10.43, 10.004], [0.376, 8.959, 7.898], [8.032, 5.595, 8.148], [9.531, 3.603, 8.708], [0.558, 3.048, 8.73], [3.46, 4.846, 8.729], [6.916, 9.828, 6.446], [7.237, 4.684, 12.146], [7.572, 2.422, 10.838], [0.179, 8.973, 6.299], [4.008, 6.889, 5.462], [3.392, 2.081, 8.75], [5.607, 4.732, 5.832], [9.316, 6.572, 13.731], [7.649, 8.38, 6.638], [3.836, 6.4, 8.606], [9.908, 4.815, 6.327], [5.872, 1.86, 6.183], [9.646, 10.395, 11.16], [5.21, 6.528, 7.755], [1.05, 7.976, 10.317], [0.309, 2.591, 11.785], [7.77, 8.082, 8.248], [5.275, 7.279, 11.048], [9.201, 6.931, 10.129], [9.162, 8.438, 6.0], [3.307, 0.58, 8.128], [7.875, 6.819, 9.222], [10.002, 1.181, 12.053], [9.619, 3.672, 11.995], [0.934, 4.253, 6.222], [5.231, 3.566, 13.3], [4.21, 3.451, 9.014], [7.202, 1.094, 9.958], [6.658, 0.036, 13.177], [1.072, 9.273, 9.302], [5.511, 10.367, 12.005], [0.987, 2.714, 5.6], [4.498, 3.444, 10.577], [1.383, 4.032, 7.751], [1.86, 5.415, 5.588], [4.829, 0.07, 7.876], [0.967, 2.856, 10.288], [8.211, 10.441, 10.46], [2.594, 0.757, 6.673], [7.766, 3.491, 6.668], [7.89, 2.584, 13.668], [0.278, 0.039, 5.793], [2.464, 6.873, 6.059], [5.275, 8.758, 11.752], [0.528, 1.597, 7.982], [10.222, 7.567, 11.199], [1.073, 1.298, 6.452], [7.603, 3.295, 22.295], [1.623, 6.87, 18.943], [8.781, 5.254, 22.357], [2.453, 8.706, 26.117], [0.983, 8.709, 24.724], [7.329, 7.46, 16.187], [8.954, 8.717, 24.516], [2.455, 1.704, 26.116], [0.881, 6.977, 20.931], [2.161, 8.837, 20.632], [10.189, 5.227, 20.902], [1.308, 10.457, 26.538], [10.006, 1.847, 20.843], [2.454, 5.202, 26.114], [10.371, 3.455, 25.001], [2.203, 4.962, 20.691], [7.708, 5.207, 26.101], [3.752, 6.954, 26.487], [5.117, 6.956, 25.011], [3.52, 1.701, 22.366], [3.751, 10.455, 26.492], [0.664, 0.229, 18.733], [4.815, 6.947, 22.908], [4.788, 8.593, 20.878], [8.954, 1.706, 24.519], [2.308, 4.597, 16.374], [0.986, 5.204, 24.718], [5.115, 10.456, 25.014], [3.433, 5.189, 22.4], [7.584, 6.956, 22.78], [2.387, 10.478, 22.639], [9.382, 2.106, 17.011], [3.7, 8.71, 24.531], [8.097, 7.57, 13.517], [2.298, 6.95, 22.405], [10.108, 3.493, 22.88], [4.891, 10.378, 22.798], [6.229, 8.707, 24.718], [5.118, 3.455, 25.011], [0.909, 3.419, 21.229], [6.718, 3.126, 19.065], [6.232, 1.704, 24.724], [7.612, 0.191, 22.125], [10.373, 6.956, 25.0], [3.406, 8.738, 22.378], [9.004, 6.959, 26.469], [6.561, 10.454, 26.536], [7.706, 8.707, 26.103], [8.957, 5.208, 24.516], [8.778, 8.678, 22.343], [1.307, 3.456, 26.538], [9.003, 10.459, 26.479], [3.704, 1.703, 24.53], [4.145, 3.808, 18.38], [8.864, 1.71, 22.459], [4.447, 8.446, 17.731], [7.709, 1.705, 26.107], [10.369, 10.459, 25.004], [3.752, 3.452, 26.487], [8.855, 3.373, 15.339], [6.002, 10.254, 21.024], [6.232, 5.207, 24.717], [6.562, 3.46, 26.532], [1.31, 6.953, 26.532], [4.868, 3.519, 22.817], [9.002, 3.458, 26.472], [6.15, 6.951, 21.366], [3.703, 5.202, 24.531], [6.043, 3.633, 21.101], [0.985, 1.707, 24.722], [6.563, 6.958, 26.531], [0.254, 3.422, 14.913], [9.698, 7.886, 17.745], [0.426, 1.831, 17.925], [7.12, 5.73, 16.02], [8.669, 5.21, 14.381], [7.293, 8.578, 20.881], [5.718, 10.145, 15.799], [7.32, 5.328, 20.869], [0.854, 0.029, 21.09], [10.088, 6.952, 22.82], [10.254, 8.444, 16.232], [5.7, 3.374, 17.653], [6.097, 5.687, 14.473], [6.708, 3.406, 15.908], [3.452, 2.414, 14.781], [1.414, 9.004, 16.515], [8.553, 4.912, 16.786], [3.457, 0.262, 18.048], [6.168, 10.378, 18.901], [10.299, 7.092, 14.986], [5.861, 5.356, 17.28], [2.114, 3.643, 14.872], [10.049, 10.442, 22.869], [10.115, 8.593, 20.864], [9.141, 9.718, 15.596], [0.841, 3.335, 18.9], [2.29, 4.932, 18.514], [5.156, 1.715, 20.952], [5.027, 10.122, 17.545], [2.333, 3.458, 22.732], [2.173, 1.814, 20.846], [2.636, 4.776, 13.683], [1.549, 2.62, 12.782], [5.604, 1.754, 14.534], [5.272, 1.759, 16.993], [7.33, 9.127, 14.607], [2.347, 8.854, 18.487], [4.831, 5.289, 20.896], [1.584, 1.865, 16.671], [3.59, 2.724, 12.229]]}, "structure_after_r2SCAN": {"cell_angstrom": [10.5, 10.5, 32.0], "elements": "O O Si O Si O Si O O O O Si O Si O O Si O O O O O O Si O O O O Si O O O Si Si Si O O Si O O Si O Si O O Si Si O O Si O Si Si O Si Si O O O O O O O O O O O Si O O Si Si O O Hf Hf O O O Hf Hf O O O O Hf Hf O Hf O Hf Hf O O O O O O O Hf Hf O O O O O O O O O Hf Hf O O O Hf Hf O O Hf O Hf O O O O Hf O Hf Hf O Hf Hf O O O O O Hf O Hf O O O O W W O O O O Yb O W W O O O O O O O O O W O O O O Yb O W O O O O Yb O Yb Yb O O Yb", "tags": "000011001110110101010000001100001000010110110011101011110100011001001010111221221112122122212111212211112111122112121222212221112221122212121221111111111111111111111111111111111111111", "positions_angstrom": [[2.664, 7.051, 7.679], [5.564, 3.476, 8.15], [6.219, 0.589, 7.18], [2.446, 10.055, 9.09], [5.877, 4.973, 12.908], [4.337, 0.804, 12.631], [6.163, 3.412, 6.65], [1.375, 8.033, 5.646], [5.76, 0.511, 10.474], [6.624, 6.898, 10.232], [9.758, 8.916, 11.901], [8.824, 4.387, 7.468], [5.043, 6.121, 12.142], [8.049, 3.238, 12.109], [7.292, 1.156, 8.292], [10.318, 6.446, 12.394], [5.41, 6.345, 6.156], [4.024, 7.198, 9.988], [6.736, 7.254, 5.847], [0.22, 10.397, 10.011], [0.376, 8.959, 7.898], [8.032, 5.595, 8.148], [9.531, 3.603, 8.708], [0.558, 3.048, 8.73], [3.46, 4.846, 8.729], [6.916, 9.828, 6.446], [7.241, 4.652, 12.085], [7.575, 2.375, 10.81], [0.179, 8.973, 6.299], [4.008, 6.889, 5.462], [3.392, 2.081, 8.75], [5.607, 4.732, 5.832], [9.275, 6.509, 13.65], [7.649, 8.38, 6.638], [3.836, 6.4, 8.606], [9.908, 4.815, 6.327], [5.872, 1.86, 6.183], [9.615, 10.334, 11.144], [5.21, 6.528, 7.755], [1.069, 7.952, 10.306], [0.283, 2.509, 11.772], [7.77, 8.082, 8.248], [5.269, 7.274, 11.03], [9.215, 6.91, 10.096], [9.162, 8.438, 6.0], [3.307, 0.58, 8.128], [7.874, 6.817, 9.214], [9.924, 1.135, 12.025], [9.625, 3.628, 11.964], [0.934, 4.253, 6.222], [5.231, 3.525, 13.215], [4.21, 3.451, 9.014], [7.199, 1.052, 9.939], [6.643, 0.053, 13.081], [1.079, 9.256, 9.3], [5.473, 10.364, 11.946], [0.987, 2.714, 5.6], [4.525, 3.453, 10.567], [1.383, 4.032, 7.751], [1.86, 5.415, 5.588], [4.829, 0.07, 7.876], [0.973, 2.82, 10.291], [8.187, 10.372, 10.427], [2.594, 0.757, 6.673], [7.766, 3.491, 6.668], [7.874, 2.551, 13.619], [0.278, 0.039, 5.793], [2.464, 6.873, 6.059], [5.256, 8.742, 11.76], [0.528, 1.597, 7.982], [10.237, 7.522, 11.174], [1.073, 1.298, 6.452], [7.613, 3.295, 22.013], [1.562, 6.891, 18.691], [8.77, 5.259, 22.076], [2.432, 8.715, 25.822], [0.961, 8.718, 24.428], [7.324, 7.461, 16.104], [8.932, 8.726, 24.221], [2.434, 1.714, 25.821], [0.874, 6.986, 20.694], [2.157, 8.834, 20.375], [10.183, 5.242, 20.649], [1.286, 10.467, 26.242], [10.018, 1.864, 20.535], [2.433, 5.212, 25.819], [10.35, 3.465, 24.706], [2.185, 5.015, 20.462], [7.686, 5.217, 25.806], [3.731, 6.964, 26.192], [5.096, 6.966, 24.716], [3.518, 1.713, 22.089], [3.73, 10.465, 26.197], [0.683, 0.2, 18.538], [4.814, 6.948, 22.628], [4.792, 8.602, 20.629], [8.933, 1.716, 24.224], [2.327, 4.615, 16.185], [0.964, 5.214, 24.423], [5.094, 10.466, 24.719], [3.434, 5.212, 22.132], [7.59, 6.962, 22.495], [2.404, 10.491, 22.361], [9.348, 2.081, 16.923], [3.678, 8.72, 24.236], [8.045, 7.48, 13.379], [2.3, 6.968, 22.151], [10.109, 3.488, 22.596], [4.892, 10.382, 22.532], [6.208, 8.717, 24.423], [5.097, 3.465, 24.716], [0.916, 3.445, 20.975], [6.725, 3.079, 18.891], [6.21, 1.714, 24.429], [7.623, 0.224, 21.821], [10.351, 6.966, 24.705], [3.405, 8.745, 22.105], [8.983, 6.969, 26.174], [6.54, 10.464, 26.241], [7.685, 8.717, 25.808], [8.936, 5.218, 24.221], [8.768, 8.692, 22.066], [1.286, 3.466, 26.243], [8.981, 10.469, 26.184], [3.682, 1.713, 24.235], [4.089, 3.663, 18.21], [8.873, 1.723, 22.166], [4.329, 8.395, 17.546], [7.688, 1.715, 25.812], [10.348, 10.469, 24.709], [3.73, 3.461, 26.192], [8.832, 3.336, 15.284], [5.996, 10.262, 20.777], [6.21, 5.217, 24.422], [6.541, 3.469, 26.237], [1.288, 6.963, 26.237], [4.861, 3.539, 22.55], [8.981, 3.467, 26.177], [6.153, 6.961, 21.101], [3.682, 5.212, 24.236], [6.036, 3.643, 20.866], [0.964, 1.717, 24.427], [6.542, 6.968, 26.236], [0.204, 3.414, 14.822], [9.692, 8.079, 17.619], [0.419, 1.85, 17.813], [7.108, 5.712, 15.942], [8.628, 5.166, 14.333], [7.283, 8.592, 20.641], [5.616, 10.033, 15.576], [7.304, 5.329, 20.622], [0.86, 0.03, 20.848], [10.081, 6.962, 22.544], [10.185, 8.524, 16.034], [5.672, 3.31, 17.487], [6.067, 5.673, 14.397], [6.697, 3.417, 15.772], [3.463, 2.376, 14.7], [1.358, 9.112, 16.219], [8.535, 4.887, 16.725], [3.401, 0.263, 17.819], [6.134, 10.319, 18.678], [10.237, 7.067, 14.9], [5.824, 5.307, 17.199], [2.083, 3.569, 14.747], [10.039, 10.467, 22.592], [10.116, 8.604, 20.62], [9.037, 9.747, 15.338], [0.866, 3.412, 18.698], [2.335, 4.988, 18.312], [5.144, 1.72, 20.71], [4.961, 10.067, 17.333], [2.34, 3.476, 22.453], [2.166, 1.833, 20.586], [2.607, 4.636, 13.461], [1.505, 2.44, 12.791], [5.609, 1.723, 14.414], [5.345, 1.666, 16.781], [7.236, 9.043, 14.435], [2.237, 8.872, 18.224], [4.819, 5.292, 20.623], [1.536, 1.9, 16.504], [3.529, 2.744, 12.173]]}, "run_times": ["melt and quench of 2 cells with the learned potential PET-MAD, 64 runs (183 atoms): 2,363 to 5,221 s each on 4 vCPUs (AMD EPYC, Intel Xeon).", "r²SCAN relaxation in VASP, 128 runs (183 atoms): 1,918 to 6,652 s each on 16 vCPUs (AMD EPYC, Intel Xeon).", "HSE06 single point in VASP, 4 runs (183 atoms): 1,917 to 3,871 s each on 16 vCPUs (AMD EPYC)."]}